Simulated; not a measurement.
{"fragment": "POF3", "formula": "POF3", "face": "Mo(110)", "about": "Part of a network of reactions for the thermal atomic layer deposition of Mo on itself. The slab was cut from the crystal at rev-vdW-DF2's lattice (a = 3.149 Å), and is 6.7 Å thick, with its lowest 50% of atoms held. In rev-vdW-DF2's tests of this slab with Cl, CO and an adatom, a finer k-mesh than the energies' moved an energy of adsorption by up to 0.03 eV (1.5%), a wider cell (where the site was the same) by 0.02 eV (0.8%), and more held layers by 0.02 eV (0.9%), where the percentages are of those energies' mean size. ", "method": "Plane-wave PAW DFT. rev-vdW-DF2 made the structures and vibrations, from starts that learned potentials proposed, and r²SCAN+rVV10, optB88-vdW and RPBE are single points on those structures. optB88-vdW is close kin to rev-vdW-DF2, so their agreement shows little, and RPBE has no dispersion, so it binds large fragments too weakly. A star marks what is adsorbed. Each fragment is alone in its cell on a clean face, where a film that grows is crowded and rough. Energies are electronic, with no zero-point energy unless they say so. The slab is Mo64, with its lowest 32 atoms held, in a cell of 1.12 nm² by 25 Å, with a dipole correction. Its k-mesh is 2×2 shifted for structures and 3×3 for energies, which are extrapolated from a Gaussian smearing of 0.2 eV. Each energy had a search for lower electronic states. rev-vdW-DF2's also tested for a magnet, and the other methods have spin only where it found one. Free molecules and solids were relaxed in rev-vdW-DF2 too, in cells and meshes of their own, and each method has one cutoff for them and the slab. Atoms count as bonded within 1.22 times the sum of their covalent radii plus 0.1 Å, and hollows of different stacking aren't told apart. Wavenumbers are with the slab held still, so by the reduced mass the stretch of a bond to one of its atoms is too low, by up to about half where that atom is much the lighter.", "search": "The learned potential PET-MAD relaxed 112 starts, which were made by docking it at random sites. It then tried 96 changes to the lowest. Another learned potential relaxed 144 more starts. DFT relaxed 6 of the proposed structures.", "known_errors": ["Against 9 binding energies of H, O and small molecules on Ru, Rh and Ir, derived from measurements, the mean absolute error was 0.33 eV (29% of the mean size) in rev-vdW-DF2, 0.49 (43%) in r²SCAN+rVV10, 0.33 (29%) in optB88-vdW and 0.29 (25%) in RPBE. In rev-vdW-DF2, all of them were too strong. RPBE's error is mostly that of NH₃ and two alkanes, which it binds too weakly or not at all. In rev-vdW-DF2, 7 differences between them of over 0.2 eV (0.61 on average) were 25% off, and 100% had the right sign. So rev-vdW-DF2 missed our pass mark (0.2 eV and 25%, with differences under 50% off and 85% right in sign). Trends between faces are barely tested. No measured case had a halogen, a precursor or a large ligand, or was on Mo or a compound.", "A random 75 early fragments were searched again, about three times as hard and from another seed. In rev-vdW-DF2 that found a state over 0.1 eV lower (3% of a mean formation energy) in 6 of them, by at most 0.8 eV. The larger ones among them had had about 50 to 65 starts on PET-MAD, where later ones have 112."], "first_starts_that_became_something_else_on_PET-MAD": {"PF2O* + F*": 69, "PF3* + O*": 5, "PFO* + 2 F*": 5, "PO* + 3 F*": 3}, "adsorption_energy_eV": {"reaction": "POF3(g) → POF3*", "rev-vdW-DF2": -1.75, "r²SCAN+rVV10": -1.9, "optB88-vdW": -1.79, "RPBE": -0.71, "range": "1.19 eV, 77% of their mean size (0.15 eV without RPBE)", "signs": "agree"}, "formation_energy_eV": {"reaction": "H2O(g) + PH3(g) + 3 HF(g) → POF3* + 4 H2(g)", "rev-vdW-DF2": -3.5, "r²SCAN+rVV10": -3.94, "optB88-vdW": -3.7, "RPBE": -1.94, "range": "2.00 eV, 61% of their mean size (0.44 eV without RPBE)", "signs": "agree"}, "desorption": {"about": "Whole, by detailed balance with an ideal gas, assuming that every collision sticks with no barrier, on 15 sites a nm². It may react sooner. The adsorbate's atoms vibrate harmonically on a rigid slab, with imaginary modes and those under 50 cm⁻¹ raised to that, which understates the entropy of what is loosely bound.", "°C": [200, 300, 400], "rev-vdW-DF2_zero_point_change_on_adsorbing_eV": -0.05, "free_energy_of_adsorption_at_10_Pa_eV": {"rev-vdW-DF2": [-0.54, -0.29, -0.05], "r²SCAN+rVV10": [-0.69, -0.44, -0.2], "optB88-vdW": [-0.58, -0.33, -0.08], "RPBE": [0.5, 0.75, 0.99]}, "log10_rate_constant_per_s": {"rev-vdW-DF2": [-1.9, 1.3, 3.5], "r²SCAN+rVV10": [-3.4, 0.0, 2.4], "optB88-vdW": [-2.2, 1.0, 3.2], "RPBE": [9.2, 10.4, 11.3], "range": [12.6, 10.4, 8.9], "range_without_RPBE": [1.5, 1.3, 1.1]}}, "in_rev-vdW-DF2": {"bonded": "O to 2 Mo; P to 3 Mo; F to 1 Mo (×2)", "bonds_to_the_slab_Å": {"O1–Mo(s)": [2.09, 2.27], "P2–Mo(s)": [2.4, 2.85, 3.0], "F3–Mo(s)": [2.54], "F5–Mo(s)": [2.26]}, "own_bonds_Å": {"O1–P2": 1.68, "P2–F3": 1.64, "P2–F4": 1.57, "P2–F5": 1.83}, "bader_charge_e": -1.3, "bader_charges_e": {"O1": -1.28, "P2": 2.31, "F3": -0.8, "F4": -0.78, "F5": -0.75}, "work_function_eV": {"clean": 4.84, "with_it": 5.16}, "d_band_centre_of_the_bonded_atoms_when_clean_eV": -0.21, "largest_move_of_a_slab_atom_Å": 0.13, "wavenumbers_cm-1": "69 77 113 123 163 208 274 298 363 376 454 529 598 673 842", "poses_and_their_eV_above_it_on_the_structures_mesh": [["O to 2 Mo; P to 3 Mo; F to 1 Mo (×2)", 0.0], ["O to 1 Mo", 1.28]], "structure_Å": "O1 0.00 0.00 1.75; P2 -1.11 1.21 2.12; F3 0.05 2.32 2.47; F4 -1.43 0.74 3.59; F5 -2.31 2.57 2.33; Mo(s) 1.29 0.00 0.11; Mo(s) -1.51 0.06 0.06; Mo(s) 0.37 2.70 -0.02; Mo(s) -2.45 2.68 0.08"}, "run_times": ["a search for a fragment's poses with the learned potential PET-MAD (69 atoms): 546 s on 16 vCPUs (AMD EPYC).", "relaxations with a learned potential, and not DFT (69 atoms): 22 s on one shared H100.", "rev-vdW-DF2 relaxation of a slab, 7 runs (64 to 69 atoms): 29 to 314 s each on 16 vCPUs (AMD EPYC).", "rev-vdW-DF2 single point on a slab, with a search for lower electronic states, 3 runs (64 to 69 atoms): 20 to 454 s each on 16 vCPUs (AMD EPYC).", "r²SCAN+rVV10 single point on a slab, with a search for lower electronic states, 2 runs (64 to 69 atoms): 166 to 287 s each on 16 vCPUs (AMD EPYC).", "optB88-vdW single point on a slab, with a search for lower electronic states, 2 runs (64 to 69 atoms): 41 to 74 s each on 16 vCPUs (AMD EPYC).", "RPBE single point on a slab, with a search for lower electronic states, 2 runs (64 to 69 atoms): 45 to 73 s each on 16 vCPUs (AMD EPYC).", "rev-vdW-DF2 force constants of an adsorbate by finite differences in the DFT code (69 atoms): 570 s on 16 vCPUs (AMD EPYC)."]}